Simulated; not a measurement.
{"formula": "KAu3In4", "space_group": "P4/mmm", "property": "relaxed structure and formation energy", "method": {"name": "r²SCAN", "program": "dft", "known_error": "On alloys and other crystals with few anions or none in our tests, it missed measured formation enthalpies by 0.05 eV per atom and volumes by 1.5% on average. Its competing phases and elements may have used any of our builds. Put on one zero, their energies agreed within 0.13 meV per atom in nine of ten, but about one magnetic run in fifty ended in another state."}, "notes": ["A learned potential took the relaxation's first steps, and DFT finished it. No distortion of lower symmetry was looked for, except any that an order of spins or orbitals brings, so the crystal may be unstable against one.", "The values with spin–orbit coupling rest on a further run, with no atom moved. All the others leave it out.", "The hull is built from a list of measured and predicted phases of these elements, in the same method. Most of those were relaxed by a learned potential and then loosely by DFT, which in a few left the potential's cell as it was.", "In our tests the cohesive energies of 22 transition metals missed by 0.4 eV per atom on average, and a compound carries its elements' errors in proportion.", "The states at the Fermi level are averaged over about 0.1 eV.", "A label such as Au1 counts that element's sites, in the structure's order.", "The formation energy is relative to bcc K, fcc Au and tetragonal In.", "Our list of phases has no other structure of this formula, so none was compared."], "structure": {"cell": {"a": 4.707, "c": 9.064}, "sites": [["K", "1a", 0, 0, 0], ["Au", "1b", 0, 0, 0.5], ["Au", "2h", 0.5, 0.5, 0.1527], ["In", "4i", 0, 0.5, 0.3205]], "relaxed_in": "r²SCAN", "before_relaxation": {"source": "a calculated one from the Alexandria database", "space_group": "P4/mmm", "cell": {"a": 4.826, "c": 9.024}, "sites": [["K", "1a", 0, 0, 0], ["Au", "1b", 0, 0, 0.5], ["Au", "2h", 0.5, 0.5, 0.1548], ["In", "4i", 0, 0.5, 0.3202]]}}, "values": {"formation_energy_eV_per_atom": -0.332, "energy_above_hull_meV_per_atom": 22, "cohesive_energy_eV_per_atom": 2.92, "band_gap_eV": 0.0, "states_at_fermi_level_per_eV_per_atom": 0.39, "unenhanced_sommerfeld_coefficient_mJ_per_K2_per_mol_of_atoms": 0.92, "density_g_per_cm3": 9.01, "volume_Å3_per_atom": 25.1, "magnetic_order": "none", "formation_energy_with_spin_orbit_eV_per_atom": -0.34, "band_gap_with_spin_orbit_eV": 0.0, "states_at_fermi_level_with_spin_orbit_per_eV_per_atom": 0.4, "dimensions_of_bonding": 3, "is_polar": false, "nearest_neighbours_Å": {"Au–Au": 2.77, "Au–In": 2.8, "K–Au": 3.6}, "neighbours": {"K": "8 Au at 3.60 Å and 8 In at 3.74 Å", "Au1": "8 In at 2.86 Å [cube]", "Au2": "1 Au at 2.77 Å, 4 In at 2.80 Å and 4 K at 3.60 Å", "In": "4 Au (2 at 2.80 and 2 at 2.86 Å), 5 In (1 at 3.25 and 4 at 3.33 Å) and 2 K at 3.74 Å"}, "lowest_mixture_of_other_formulas": [{"formula": "KAu2In2", "space_group": "P2_1/m", "share_of_atoms": 0.625, "formation_energy_eV_per_atom": -0.379, "structure_is_from": "Alexandria"}, {"formula": "AuIn2", "space_group": "Fm-3m", "share_of_atoms": 0.375, "formation_energy_eV_per_atom": -0.312, "structure_is_from": "the Materials Project"}], "energy_above_that_mixture_meV_per_atom": 22}, "notes_on_the_results": {"notes": ["The relaxed crystal is itself among the listed phases, one from Alexandria.", "No lower state came from starting with parallel spins."]}, "run_times": {"relaxation_and_ground_state": ["The learned potential PET-MAD, first guess at the structure, which DFT may not use (8 atoms): 11 s on 4 vCPUs (Intel Xeon).", "r²SCAN single point, 5 runs (8 atoms): from 14 s (192 k-points, spin-polarised, light settings) to 28 s (432 k-points) on 4 vCPUs, summing to 1.7 min.", "r²SCAN relaxation (8 atoms, 192 k-points, 4 steps): 11 s on 4 vCPUs (Intel Xeon 6975P-C).", "r²SCAN single point with band energies (8 atoms, 216 k-points, bands at 121 k-points): 45 s on 4 vCPUs (Intel Xeon Platinum 8259CL).", "r²SCAN single point with density of states (8 atoms, 108 k-points, 864-point k-mesh for the density of states): 10 s on 4 vCPUs (Intel Xeon 6975P-C).", "r²SCAN+SOC single point with density of states (8 atoms, 108 k-points, 864-point k-mesh for the density of states): 22 s on 16 vCPUs (AMD EPYC).", "Together these used 18 vCPU-minutes."]}}